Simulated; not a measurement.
{"formula": "Nb2PS10", "space_group": "P2_12_12", "property": "lattice thermal conductivity", "of": {"temperature_K": 300}, "method": {"name": "the phonons' Boltzmann equation with three-phonon, four-phonon and isotope scattering, and wave-like tunnelling between branches, on forces from r²SCAN+rVV10", "program": "The DFT code, phono3py 4.13 and FourPhonon 1.3, with our own scripts for the force constants", "known_error": "In our test of r²SCAN+rVV10 near 300 K on 14 crystals of layers or chains, and none of molecules, it was typically a factor of 1.4 from the measured value, and mostly too high."}, "notes": ["The conductivity is a mean over directions, for the perfect lattice as it is at 0 K, whether or not that survives to this temperature.", "The force constants were fitted to the forces in 70 randomly displaced supercells, with Born charges found by perturbation theory with r²SCAN.", "The strongest bonds set the cubic forces' share, which says little of a loosely held atom.", "The carriers' medians are weighted by the heat that each mode carries, and that of the free path needn't be the product of the other two. These medians follow whichever modes still carry the heat, so more scattering can raise them.", "Branches are counted from the lowest at each wavevector.", "The phonons' mesh has 63 wavevectors, and a listed mode's share of the heat is that of all its equivalent wavevectors together. The modes nearest Γ also stand for the longer waves that the mesh misses, so their shares, and those of the lowest frequencies, depend on the mesh.", "Tunnelling between branches is in the conductivity, and is left out of the shares of the heat and of the medians.", "An element's sites are numbered in the order in which the structure lists them.", "Wavevectors q are in the reciprocal axes of the conventional cell.", "The remaining notes are on the crystal's structure and ground state.", "The gap in r²SCAN+rVV10 is typically 20 to 30% too narrow, by our tests."], "caution": "Some of these results are doubtful; see the notes after them.", "structure": {"cell": {"a": 12.991, "b": 13.84, "c": 7.195}, "sites": [["Nb", "4c", 0.0827, 0.2457, 0.4394], ["Nb", "4c", 0.2093, 0.748, 0.4314], ["P", "4c", 0.0571, 0.6539, 0.1226], ["S", "4c", 0.0601, 0.6187, 0.3997], ["S", "4c", 0.0663, 0.8128, 0.6464], ["S", "4c", 0.0655, 0.8765, 0.3901], ["S", "4c", 0.0716, 0.5327, 0.9455], ["S", "4c", 0.0736, 0.2718, 0.0804], ["S", "4c", 0.1508, 0.357, 0.6815], ["S", "4c", 0.1704, 0.1074, 0.596], ["S", "4c", 0.1902, 0.7238, 0.0713], ["S", "4c", 0.2001, 0.3869, 0.4196], ["S", "4c", 0.2211, 0.1325, 0.3328]], "relaxed_in": "r²SCAN+rVV10", "starting_structure": "a measured one from the Crystallography Open Database"}, "values": {"conductivity_W_per_m_K": 1.3, "conductivity_by_axis_W_per_m_K": null, "isotopically_pure_conductivity_W_per_m_K": 1.4, "conductivity_in_100_nm_grains_W_per_m_K": 1.0, "frequency_below_which_heat_is_carried_in_100_nm_grains_cm-1": {"50%": 37, "90%": 113}, "percent_of_heat_by_the_lowest_three_branches_in_100_nm_grains": 45, "lattice_thermal_diffusivity_mm2_per_s": 0.95, "isochoric_heat_capacity_MJ_per_m3_K": 1.41, "heat_carriers": {"median_free_path_nm": 28, "median_speed_km_per_s": 1.6, "median_lifetime_ps": 17, "percent_of_heat_capacity_that_carries_half_the_heat": 0.87}, "frequency_below_which_heat_is_carried_cm-1": {"50%": 26, "90%": 100}, "percent_of_heat_by_frequency_cm-1": {"0 to 20": 26, "20 to 40": 36, "40 to 60": 13, "60 to 80": 5, "80 to 100": 9, "100 to 120": 4, "120 to 140": 1, "over 140": 5}, "percent_of_heat_by_branch": {"1": 25, "2": 21, "3": 10, "4": 4, "5": 3, "6": 2, "7 to 156": 35}, "modes_that_carry_the_most_heat": [{"branch": 2, "at": "q = (1/3, 0, 0)", "equivalent_wavevectors": 2, "frequency_cm-1": 19, "speed_km_per_s": 2.2, "lifetime_ps": 43, "percent_of_heat": 4.1}, {"branch": 1, "at": "q = (1/3, 0, 1/7)", "equivalent_wavevectors": 4, "frequency_cm-1": 20, "speed_km_per_s": 2.0, "lifetime_ps": 30, "percent_of_heat": 3.7}, {"branch": 3, "at": "q = (0, 0, 1/7)", "equivalent_wavevectors": 2, "frequency_cm-1": 18, "speed_km_per_s": 2.6, "lifetime_ps": 44, "percent_of_heat": 3.6}, {"branch": 2, "at": "q = (0, 0, 1/7)", "equivalent_wavevectors": 2, "frequency_cm-1": 15, "speed_km_per_s": 2.1, "lifetime_ps": 70, "percent_of_heat": 3.6}, {"branch": 1, "at": "q = (1/3, 1/3, 0)", "equivalent_wavevectors": 4, "frequency_cm-1": 21, "speed_km_per_s": 1.8, "lifetime_ps": 37, "percent_of_heat": 3.5}, {"branch": 1, "at": "q = (1/3, 1/3, 1/7)", "equivalent_wavevectors": 8, "frequency_cm-1": 25, "speed_km_per_s": 1.6, "lifetime_ps": 24, "percent_of_heat": 3.2}, {"branch": 2, "at": "q = (1/3, 0, 1/7)", "equivalent_wavevectors": 4, "frequency_cm-1": 23, "speed_km_per_s": 1.9, "lifetime_ps": 29, "percent_of_heat": 3.1}, {"branch": 1, "at": "q = (1/3, 0, 0)", "equivalent_wavevectors": 2, "frequency_cm-1": 18, "speed_km_per_s": 2.0, "lifetime_ps": 37, "percent_of_heat": 3.1}], "heat_capacity_weighted_anharmonic_linewidth_percent_of_frequency": 1.0, "cubic_forces_at_classical_thermal_displacements_percent_of_harmonic": 15, "four_phonon_percent_of_heat_carrying_phonons_scattering": 10, "tunnelling_percent_of_conductivity": 11}, "ground_state": {"method": "r²SCAN+rVV10", "program": "dft", "energy_above_hull_meV_per_atom": 0, "magnetic_order": "none"}, "notes_on_the_results": {"notes": ["The values by direction aren't settled, since the mesh of phonons is too coarse for them.", "The conductivity would be 12% higher without four-phonon scattering, and 1% lower in the relaxation-time approximation.", "Our own correction for the longest sound waves, which phono3py's mesh samples poorly, gives 16% of the conductivity.", "The grains' walls are taken to scatter every phonon. The conductivity in grains includes 0.16 W/(m K) of tunnelling, which was calculated again with the walls' scattering added to the modes' widths.", "Tunnelling isn't calculated again for the mean values without four-phonon scattering and with one isotope of each element, but is held at 0.15 W/(m K).", "By the fitted force constants, the lowest optical mode at Γ is 23 cm⁻¹, moving the atoms mostly along c, with 59% of its kinetic energy on S and 36% on Nb (18% on Nb2 and 17% on Nb1); and the lowest mode of the waves that double the cell, at q = (0, 1/2, 0), is 16 cm⁻¹, moving the atoms mostly along c, with 59% of its kinetic energy on S and 35% on Nb (18% on Nb2 and 17% on Nb1). Under 40 cm⁻¹ the fit can be off by tens of cm⁻¹, and can hide a weak instability. A mode can be low because its atoms are heavy, so these shares needn't show which atom is held most loosely.", "A separate calculation of its harmonic spectrum, by frozen waves, found no imaginary mode at its own wavevectors."]}, "run_times": {"this_property": ["Drawing of randomly displaced supercells: 6 s on 4 vCPUs (AMD EPYC).", "r²SCAN+rVV10 single point, 74 runs: from 19 s (156 atoms, 2 k-points) to 6.0 min (260 atoms, 2×2×2 k-mesh) on 16 vCPUs, summing to 86 min.", "r²SCAN DFPT permittivity and Born charges with their ground state (52 atoms, 16 k-points, further k-points of its own for the field's response): 6 s on one H100 GPU.", "phono3py and FourPhonon, phonon Boltzmann transport with three-phonon scattering and randomly sampled four-phonon processes, after a fit of force constants to given forces (52 atoms, 63 three-phonon q-points): 31 min on 16 vCPUs (AMD EPYC).", "Together these used 31 vCPU-hours and 6 s of an H100."]}}